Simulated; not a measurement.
{"formula": "Ba3Al2PuO8", "space_group": "P-3m1", "property": "electric field gradients and quadrupole couplings", "method": {"name": "r²SCAN+U (U = 1 eV on Pu)", "program": "dft", "known_error": "In our tests on 74 crystals, none a known magnet or with a U, 83 quadrupole couplings lay typically 10% from the measured ones, but small ones can be far off, and in four salts with nearly degenerate d orbitals Fe's Mössbauer splittings were mostly 1.6 to 3 times too large."}, "notes": ["The gradients are for atoms at rest. Vzz is the tensor's principal value of largest size. A coupling is the size of eQVzz/h, for the isotope's tabulated quadrupole moment Q (Stone, IAEA, INDC(NDS)-0833, 2021). A site's number counts its element's sites in the structure's order.", "Spin–orbit coupling is left out, which can move the gradients at and beside Pu. In our tests it moved some heavy elements' by next to nothing, and Bi's in Bi₂Se₃ by over half.", "The gradients are those of the magnetic state, whose order, uneven filling of the orbitals or slight distortion can give a site a gradient or an asymmetry that the structure's symmetry forbids. Where it makes a site's atoms differ, the largest is given. An NQR line leaves out the hyperfine field of that order, which would split it.", "The remaining notes are on the crystal's structure and ground state.", "r²SCAN+U can choose the wrong magnetic order, or give one to a crystal that really has none."], "caution": "The crystal's structure or ground state is in some doubt; see the notes after the results.", "structure": {"cell": {"a": 5.874, "c": 7.526}, "sites": [["Ba", "1a", 0, 0, 0], ["Ba", "2d", "1/3", "2/3", 0.3194], ["Al", "2d", "1/3", "2/3", 0.7784], ["Pu", "1b", 0, 0, 0.5], ["O", "2d", "1/3", "2/3", 0.0051], ["O", "6i", 0.1727, 0.8273, 0.6818]], "relaxed_in": "r²SCAN+U (U = 1 eV on Pu)", "starting_structure": "a calculated one from the Alexandria database"}, "values": {"sites": {"Ba1": {"Vzz_1e21_V_per_m2": -7.37, "asymmetry": 0.0, "isotope": "137Ba", "quadrupole_coupling_size_MHz": 42.1, "highest_NQR_line_MHz": 21.0}, "Ba2": {"Vzz_1e21_V_per_m2": -7.58, "asymmetry": 0.0, "isotope": "137Ba", "quadrupole_coupling_size_MHz": 43.3, "highest_NQR_line_MHz": 21.6}, "Al": {"Vzz_1e21_V_per_m2": -2.89, "asymmetry": 0.0, "Vzz_axis": "along c (towards a neighbouring O)", "isotope": "27Al", "quadrupole_coupling_size_MHz": 10.3, "highest_NQR_line_MHz": 3.08}, "Pu": {"Vzz_1e21_V_per_m2": null}, "O1": {"Vzz_1e21_V_per_m2": -0.53, "asymmetry": 0.0, "isotope": "17O", "quadrupole_coupling_size_MHz": 0.33, "highest_NQR_line_MHz": 0.099}, "O2": {"Vzz_1e21_V_per_m2": 1.6, "asymmetry": 0.23, "isotope": "17O", "quadrupole_coupling_size_MHz": 0.993, "highest_NQR_line_MHz": 0.295}}}, "ground_state": {"method": "r²SCAN+U", "program": "dft", "energy_above_hull_meV_per_atom": 58, "magnetic_order": "ferromagnetic", "kind_of_order_is_decided_in_this_method": false}, "notes_on_the_results": {"notes": ["In 10²¹ V/m², Vzz comes out as −44.8 (asymmetry 0.00) at Pu. That isn't given as a value, since the f shell may be partly filled, and this calculation can't be relied on for which of its orbitals are filled.", "By Löwdin's projections, Al's p orbital along the axis of Vzz holds 0.44 electrons, and the two across it 0.44 each on average. These counts move charge from anions to cations, so they compare only between sites with like neighbours, and to about 0.03 electron. In our tests an imbalance of under 0.2 electron followed the gradient poorly.", "The remaining notes are on the crystal's structure and ground state.", "The ground state's moments on plutonium are the spins alone, without the orbital moments that spin–orbit coupling brings. The real moments on plutonium, and their order, may be quite different, or they may vanish.", "The magnetic order is undecided, since the lowest states are too close to rank with confidence.", "The gap depends on the order: in r²SCAN+U and on the same k-points, another state, with opposed spins and no net moment, has a gap that is 0.09 eV wider.", "The electrons with a U may settle in several states, and this is the lowest that a search found in this cell."]}, "run_times": {"this_property": ["r²SCAN+U single point with electric field gradients (14 atoms, 288 k-points, spin-polarised): 11 s on 16 vCPUs (AMD EPYC).", "r²SCAN+U single point (14 atoms, 288 k-points, spin-polarised): 13 s on 16 vCPUs (AMD EPYC).", "Together these used 6.4 vCPU-minutes."]}}